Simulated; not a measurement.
{"formula": "CaLuCuSe3", "space_group": "Cmcm", "property": "effective masses", "method": {"name": "r²SCAN without spin–orbit coupling or phonons, as the bare bands' conductivity masses, averaged over each edge's carriers at 300 K", "program": "The DFT code and BoltzTraP2 26.3.1", "known_error": "In our tests against HSE06 with spin–orbit coupling, r²SCAN's mean masses were 8% off for the electrons of 12 semiconductors and 13% off for the holes of nine, which were mostly too light."}, "notes": ["A carrier's mass is the harmonic mean over directions.", "The distance to the next band is the least at one k-point, among the states within 0.1 eV of the edge.", "Coordinates of k are in the reciprocal axes of the conventional cell.", "The remaining notes are on the crystal's structure and ground state.", "r²SCAN puts Cu's and Ag's filled d levels too high, so such a compound's gap is typically 0.6 to 1.1 eV too narrow, and can close."], "structure": {"cell": {"a": 3.954, "b": 13.141, "c": 10.42}, "sites": [["Ca", "4c", 0, 0.2431, 0.25], ["Lu", "4a", 0, 0, 0], ["Cu", "4c", 0, 0.525, 0.25], ["Se", "4c", 0, 0.9131, 0.25], ["Se", "8f", 0, 0.3595, 0.5686]], "relaxed_in": "r²SCAN", "starting_structure": "a calculated one, made by putting other elements into a structure from the Materials Project or the Crystallography Open Database and relaxing it with the learned potential PET-OMat"}, "values": {"electron_mass_mₑ": 0.64, "electron_masses_by_direction_mₑ": {"along a": 0.33, "along c": 1.1, "along b": 1.3}, "electron_density_of_states_mass_mₑ": 0.82, "effective_density_of_conduction_states_at_300_K_per_cm3": 1.9e+19, "conduction_bottom_at": "zone-boundary point k = (0, 1, 0)", "distance_to_the_next_conduction_band_eV": 0.36, "hole_mass_mₑ": 0.88, "hole_masses_by_direction_mₑ": {"along c": 0.56, "along a": 0.86, "along b": 2.0}, "hole_density_of_states_mass_mₑ": 1.2, "effective_density_of_valence_states_at_300_K_per_cm3": 3.3e+19, "valence_top_at": "Γ", "distance_to_the_next_valence_band_eV": 0.0}, "ground_state": {"method": "r²SCAN", "program": "dft", "energy_above_hull_meV_per_atom": 3, "magnetic_order": "none"}, "run_times": {"this_property": ["r²SCAN single point with band energies (12 atoms, 48 k-points, bands at 50 k-points): 33 s on 4 vCPUs (Intel Xeon).", "r²SCAN single point with band energies, 5 runs (12 atoms, 48 k-points): from 9 s (bands at 129 k-points) to 30 s (bands at 320 k-points) on 16 vCPUs, summing to 1.7 min.", "BoltzTraP2, band interpolation and Boltzmann transport (12 atoms, 6 bands, 473 irreducible k-points): 13 s on 4 vCPUs (AMD EPYC).", "Together these used 31 vCPU-minutes."]}}